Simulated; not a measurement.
{"formula": "Mg4AgAu5", "space_group": "P4/mmm", "property": "Bader charges", "method": {"name": "r²SCAN, with Bader's analysis of the density", "program": "our DFT code", "known_error": "In our tests on over 100 crystals, our DFT code's and VASP's mean charges of an element differed by 0.01 e in the median, and by about 0.3 e at most, in perchlorates, where our DFT code's match a calculation with all the electrons."}, "notes": ["Sites are numbered by element in the order of the structure's list, and are given only where an element's atoms differ by 0.05 e or more.", "A Bader charge is not an oxidation state: in a salt it's usually smaller, and in an alloy it also counts how the atoms share the space.", "Our own script averages the atoms' charges, and gives any maximum of the density on a bond between two like atoms of a non-metal or metalloid to those atoms.", "Electrons between the atoms, as in an electride, count as an atom's unless the density has a maximum there.", "The values leave out spin–orbit coupling."], "structure": {"cell": {"a": 3.274, "c": 16.309}, "sites": [["Mg", "2g", 0, 0, 0.1983], ["Mg", "2g", 0, 0, 0.3995], ["Ag", "1a", 0, 0, 0], ["Au", "1d", 0.5, 0.5, 0.5], ["Au", "2h", 0.5, 0.5, 0.1046], ["Au", "2h", 0.5, 0.5, 0.2997]], "relaxed_in": "r²SCAN", "starting_structure": "a calculated one from the Alexandria database"}, "values": {"mean_charges_e": {"Mg": 1.62, "Ag": 0.16, "Au": -1.33}, "charges_of_unlike_sites_e": {"Au1": -1.61, "Au2": -0.95, "Au3": -1.58}, "mean_basin_volumes_Å3": {"Mg": 5.6, "Ag": 16.5, "Au": 27.1}}, "ground_state": {"method": "r²SCAN", "program": "our DFT code", "energy_above_hull_meV_per_atom": 6, "magnetic_order": "none"}, "run_times": {"this_property": ["Our DFT code, r²SCAN single point with Bader charges (10 atoms, 484 k-points): 23 s on 4 vCPUs (AMD EPYC)."]}}